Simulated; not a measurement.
{"formula": "Nb2Ni3Cu", "space_group": "P6_3/mmc", "property": "relaxed structure and formation energy", "method": {"name": "r²SCAN", "program": "dft", "known_error": "On magnetic metals in our tests, it missed measured formation enthalpies by 0.08 eV per atom and volumes by 2% on average. Its competing phases and elements may have used any of our builds. Put on one zero, their energies agreed within 0.13 meV per atom in nine of ten, but about one magnetic run in fifty ended in another state."}, "notes": ["A learned potential took the relaxation's first steps, and DFT finished it. No distortion of lower symmetry was looked for, except any that an order of spins or orbitals brings, so the crystal may be unstable against one.", "The hull is built from a list of measured and predicted phases of these elements, in the same method. Most of those were relaxed by a learned potential and then loosely by DFT, which in a few left the potential's cell as it was.", "In our tests the cohesive energies of 22 transition metals missed by 0.4 eV per atom on average, and a compound carries its elements' errors in proportion.", "The states at the Fermi level are averaged over about 0.1 eV.", "The formation energy is relative to bcc Nb, ferromagnetic fcc Ni and fcc Cu.", "Our list of phases has no other structure of this formula, so none was compared.", "r²SCAN can give a metal moments that are too large, or that the real one lacks, and can choose the wrong order."], "values": {"formation_energy_eV_per_atom": -0.134, "energy_above_hull_meV_per_atom": 69, "cohesive_energy_eV_per_atom": 5.25, "band_gap_eV": 0.0, "states_at_fermi_level_per_eV_per_atom": 0.73, "unenhanced_sommerfeld_coefficient_mJ_per_K2_per_mol_of_atoms": 1.73, "density_g_per_cm3": 9.07, "volume_Å3_per_atom": 12.98, "magnetic_order": "ferromagnetic", "kind_of_order_is_decided_in_this_method": true, "net_moment_μB_per_formula_unit": 2.66, "dimensions_of_bonding": 3, "is_polar": false, "nearest_neighbours_Å": {"Ni–Ni": 2.37, "Ni–Cu": 2.4, "Nb–Ni": 2.77}, "neighbours": {"Nb": "9 Ni (3 at 2.77 and 6 at 2.82 Å), 3 Cu at 2.82 Å and 4 Nb (3 at 2.93 and 1 at 2.94 Å)", "Ni": "4 Ni (2 at 2.37 and 2 at 2.44 Å), 2 Cu at 2.40 Å and 6 Nb (2 at 2.77 and 4 at 2.82 Å) [icosahedron]", "Cu": "6 Ni at 2.40 Å and 6 Nb at 2.82 Å [icosahedron]"}, "shortest_distances_of_other_pairs_Å": {"Cu–Cu": 3.88}, "lowest_mixture_of_other_formulas": [{"formula": "Nb7Ni6", "space_group": "R-3m", "share_of_atoms": 0.433, "formation_energy_eV_per_atom": -0.21, "structure_is_from": "the Materials Project"}, {"formula": "NbNi3", "space_group": "Pmmn", "share_of_atoms": 0.4, "formation_energy_eV_per_atom": -0.281, "structure_is_from": "the Materials Project"}, {"formula": "Cu", "share_of_atoms": 0.167}], "energy_above_that_mixture_meV_per_atom": 69}, "structure": {"cell": {"a": 4.812, "c": 7.763}, "sites": [["Nb", "4f", "1/3", "2/3", 0.0604], ["Ni", "6h", 0.8311, 0.6622, 0.25], ["Cu", "2a", 0, 0, 0]], "relaxed_in": "r²SCAN", "before_relaxation": {"source": "a calculated one from the Alexandria database", "space_group": "P6_3/mmc", "cell": {"a": 4.858, "c": 7.79}, "sites": [["Nb", "4f", "1/3", "2/3", 0.0555], ["Ni", "6h", 0.8298, 0.6596, 0.25], ["Cu", "2a", 0, 0, 0]]}}, "run_times": {"relaxation_and_ground_state": ["The learned potential PET-OMat, first guess at the structure, which DFT may not use (12 atoms): 8 s on 4 vCPUs (AMD EPYC).", "r²SCAN single point, 7 runs (12 atoms): from 14 s (320 k-points, light settings) to 40 s (320 k-points, spin-polarised, light settings) on 4 vCPUs (Intel Xeon), summing to 3.1 min.", "r²SCAN single point, 7 runs (spin-polarised): from 10 s (12 atoms, 320 k-points, light settings) to 3.0 min (24 atoms, 350 k-points) on 16 vCPUs, summing to 6.0 min.", "r²SCAN relaxation, 2 runs (spin-polarised, 6 steps): 15 s (12 atoms, 320 k-points) and 3.3 min (24 atoms, 128 k-points) on 16 vCPUs (Intel Xeon).", "r²SCAN single point with band energies (12 atoms, 700 k-points, bands at 138 k-points, spin-polarised): 52 s on 16 vCPUs (Intel Xeon).", "Together these used 3.0 vCPU-hours."]}}